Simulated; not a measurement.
{"formula": "CsGdCrS3", "space_group": "Cmcm", "property": "magnetic ground state among collinear orders", "method": {"name": "r²SCAN+rVV10", "program": "dft", "known_error": "On insulators without a U in our tests, it told rightly whether a magnet has a net moment or is an antiferromagnet in 124 of 135, missed measured ordered moments by 0.4 μB on average, and gave an order to 9 of 22 that really have none. Its competing phases and elements may have used any of our builds. Put on one zero, their energies agreed within 0.13 meV per atom in nine of ten, but about one magnetic run in fifty ended in another state."}, "notes": ["The moments are spins alone, and a site's is that within a sphere whose radius is about 0.4 of its atom's shortest bond.", "Without a U, the gap in r²SCAN+rVV10 of a compound with moments on an open d shell can be several times too narrow.", "r²SCAN puts the magnetic metals Cr, Fe and Co too low in energy beside many of their compounds, so this crystal's energy above the hull may be too high."], "caution": "Some of these results are doubtful; see the notes after them.", "structure": {"cell": {"a": 4.108, "b": 14.737, "c": 10.858}, "sites": [["Cs", "4c", 0, 0.2709, 0.25], ["Gd", "4a", 0, 0, 0], ["Cr", "4c", 0, 0.5523, 0.25], ["S", "4c", 0, 0.9693, 0.25], ["S", "8f", 0, 0.3804, 0.5543]], "relaxed_in": "r²SCAN+rVV10", "starting_structure": "a guess, made by putting other elements into a known structure and scaling its cell"}, "values": {"magnetic_order": "antiferromagnetic", "kind_of_order_is_decided_in_this_method": true, "net_moment_μB_per_formula_unit": 0.0, "site_moments_μB": {"Gd": [6.96, -6.96], "Cr": [3.09, -3.09]}, "list_of_orders": [{"order": "the ground state's order (spins opposed in all of the Cr–Cr pairs at 4.16 Å, none at 5.65 Å, half of the Cr–Gd pairs at 3.51 Å and half at 7.11 Å)", "energy_meV_per_magnetic_atom": -36}, {"order": "spins opposed in all of the Cr–Cr pairs at 4.16 Å, all at 5.65 Å, half of the Cr–Gd pairs at 3.51 Å and none at 7.11 Å", "energy_meV_per_magnetic_atom": -34}, {"order": "spins opposed in all of the Cr–Cr pairs at 4.16 Å, all at 5.65 Å, half of the Cr–Gd pairs at 3.51 Å and all at 7.11 Å", "energy_meV_per_magnetic_atom": -34}, {"order": "Cr opposed to Gd (spins opposed in none of the Cr–Cr pairs at 4.16 Å, none at 5.65 Å, all of the Cr–Gd pairs at 3.51 Å and all at 7.11 Å)", "energy_meV_per_magnetic_atom": -7.3}, {"order": "parallel spins", "energy_meV_per_magnetic_atom": 0}]}, "ground_state": {"method": "r²SCAN+rVV10", "program": "dft", "energy_above_hull_meV_per_atom": 64}, "notes_on_the_results": {"notes": ["By their coarse meshes of k-points, the list's energies can be several meV off.", "Cr spins are opposed in all of the Cr–Cr pairs at 4.11 Å and in none at 5.64 Å. Gd spins are opposed in all of the Gd–Gd pairs at 4.11 Å and in all at 5.43 Å.", "This is the lowest state found from ten collinear starts. The list's distances and energies, per Gd or Cr atom, are from rougher runs with fewer k-points, on the structure relaxed from parallel spins. With the two compared states relaxed and with the full k-points, this state lies 39 meV per Gd or Cr atom below parallel spins. The list leaves out further states, from −25 up. In the list, the states at −7.3 and 0 are metals.", "In its magnetic order, a distortion shifts atoms by up to 0.01 Å, which is averaged out in the structure that is given."]}}